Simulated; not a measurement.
{"formula": "Mg3MoN4", "space_group": "Pmn2_1", "property": "core-level binding energy in X-ray photoemission", "of": {"line": "Mg 2p3/2"}, "method": {"name": "HSE06 without the valence electrons' spin–orbit coupling, with a core electron taken out of one atom in a supercell of 64 atoms, and the valence electrons relaxed (ΔSCF)", "program": "dft", "known_error": "In our tests without moments, this calculation in HSE06 missed 25 measured lines of B to Ti by 0.45 eV on average, mostly on the low side."}, "notes": ["The hole leaves the supercell charged. The DFT code adds 0.46 eV for its periodic images, with the electrons' permittivity of 4.7 to 5.0 that it gives in r²SCAN.", "Counted from the valence band's top, an energy tells as much of that top as of the atom's charge, and a spectrum that is counted from the Fermi level would lie higher.", "The sites of Mg are numbered as the structure lists them, and a value without a site is the mean over its atoms.", "The energies are the calculation's own, with no measured line to set their scale. In the supercell, the DFT code's search for a lower state of the electrons was off. Satellites, vibrations and surfaces are left out.", "The remaining notes are on the crystal's structure and ground state.", "The gap in r²SCAN is typically 20 to 30% too narrow, by our tests."], "caution": "The crystal's structure or ground state is in some doubt; see the notes after the results.", "structure": {"cell": {"a": 6.726, "b": 5.816, "c": 5.229}, "sites": [["Mg", "2a", 0, 0.1612, 0], ["Mg", "4b", 0.2476, 0.3309, 0.4993], ["Mo", "2a", 0, 0.8293, 0.4906], ["N", "2a", 0, 0.1351, 0.5969], ["N", "2a", 0, 0.8266, 0.1381], ["N", "4b", 0.2305, 0.6774, 0.5976]], "relaxed_in": "r²SCAN", "starting_structure": "a calculated one from the Materials Project"}, "values": {"binding_energy_from_the_valence_band_top_eV": 47.31, "binding_energy_from_the_valence_band_top_by_site_eV": {"Mg1": 47.41, "Mg2": 47.26}, "counted_from": "the valence band's top"}, "ground_state": {"method": "r²SCAN", "program": "dft", "energy_above_hull_meV_per_atom": 0, "magnetic_order": "none"}, "notes_on_the_results": {"notes": ["The same calculation in plain r²SCAN gives a mean of 49.18 eV. Part of that difference is the core's own, and alike in all of the element's crystals.", "The remaining notes are on the crystal's structure and ground state.", "Learned potentials relaxed some other structures of this formula and put them higher, and DFT didn't calculate them, so one may still be lower."]}, "run_times": {"this_property": ["HSE06 single point (16 atoms, 32 k-points): 15 s on 16 vCPUs (AMD EPYC).", "r²SCAN DFPT permittivity and Born charges with their ground state (16 atoms, 48 k-points, further k-points of its own for the field's response): 12 s on 16 vCPUs (AMD EPYC).", "pydefect, image-charge correction: 2 s on 4 vCPUs (Intel Xeon).", "HSE06 ΔSCF core-level binding energy from a ground state and a spin-polarised core-hole run (64 atoms, 8 k-points): 22 min on 16 vCPUs (AMD EPYC).", "HSE06 ΔSCF core-level binding energy from a ground state and a spin-polarised core-hole run (64 atoms, 8 k-points): 17 min on 32 vCPUs (AMD EPYC).", "r²SCAN single point (16 atoms, 32 k-points): 9 s on 4 vCPUs (AMD EPYC).", "r²SCAN ΔSCF core-level binding energy from a ground state and a spin-polarised core-hole run, 2 runs (64 atoms, 8 k-points): 59 to 74 s each on 16 vCPUs (AMD EPYC).", "Together these used 16 vCPU-hours."]}}